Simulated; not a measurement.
{"formula": "HfS2", "space_group": "Fd-3m", "property": "surface energy and band edges", "of": {"face": "(1 0 0)", "termination": "HfS2, with HfS2 at 2.59 Å beneath it as cut"}, "method": {"name": "r²SCAN on a slab, with HSE06 for the band edges that are marked so", "program": "dft", "known_error": "In our tests on ten faces, ionisation energies were on average 0.4 eV off in HSE06 and 0.8 in r²SCAN, and up to 1.1 and 1.7 too low (MgO), and seven faces' affinities 0.3 and 0.4 eV off on average, and up to 0.9 and 1.2; the surface energy is untested."}, "notes": ["The band edges are the crystal's own, and leave out the face's states in the gap.", "The cut breaks 7.5 Hf–S (2.55 Å) bonds per nm², for the two new faces together.", "The slab is bare and stoichiometric. A learned potential (PET-OMat) chose its cut and starting positions, from which r²SCAN relaxed it, with its middle held. A reconstruction may have been missed.", "The values leave out spin–orbit coupling."], "values": {"surface_energy_J_per_m2": 0.6, "ionisation_energy_eV": 6.25, "electron_affinity_eV": 5.31, "ionisation_energy_hse06_eV": 6.57, "electron_affinity_hse06_eV": 5.14, "gap_at_face_eV": 0.8, "filled_surface_states_above_valence_top_eV": 0.15, "tensile_surface_stress_averaged_over_directions_N_per_m": 0.2, "outer_atoms_move_out_from_slab_middle_A": {"S": {"least": -0.01, "greatest": 0.12}, "Hf": -0.25}}, "structure": {"origin_choice": 2, "cell": {"a": 10.359}, "sites": [["Hf", "16c", 0, 0, 0], ["S", "32e", 0.246, 0.246, 0.246]], "relaxed_in": "r²SCAN", "starting_structure": "a calculated one from the Alexandria database", "slab": {"atoms": 36, "thickness_A": 15.5, "surface_cell": {"a": 7.33, "b": 7.33, "gamma": 90.0}}}, "ground_state": {"method": "r²SCAN", "program": "dft", "energy_above_hull_meV_per_atom": 9, "magnetic_order": "none"}, "notes_on_the_results": {"notes": ["The remaining notes are on the crystal's structure and ground state.", "The crystal lies 9 meV per atom above another structure of this formula, one from the Materials Project in space group P-3m1.", "At its size, the gap in r²SCAN is typically 20 to 40% too narrow, by our tests, and can be under half the real one."]}, "run_times": {"this_property": ["The learned potential PET-OMat, first guess at the structure, which DFT may not use (12 atoms): 8 s on 4 vCPUs (Intel Xeon).", "The learned potential PET-OMat, screening and relaxations of candidate slabs, 3 runs (at most 128 atoms): from 78 s (1 face) to 4.8 min (8 faces) on 16 vCPUs (AMD EPYC), summing to 8.1 min.", "r²SCAN relaxation in a fixed cell, 6 runs (cell with vacuum): from 18 s (24 atoms, 16 k-points, 4 steps) to 1.8 min (72 atoms, 8 k-points, 6 steps) on 16 vCPUs (AMD EPYC), summing to 5.4 min.", "r²SCAN single point, 7 runs: from 18 s (12 atoms, 112 k-points) to 61 s (24 atoms, 72 k-points) on 4 vCPUs (AMD EPYC), summing to 3.8 min.", "r²SCAN single point, 5 runs (cell with vacuum): from 18 s (36 atoms, 12 k-points) to 59 s (60 atoms, 12 k-points) on 16 vCPUs (AMD EPYC), summing to 3.1 min.", "r²SCAN single point with band energies, 3 runs (cell with vacuum): from 22 s (36 atoms, 16 k-points, bands at 10 k-points) to 1.7 min (72 atoms, 12 k-points, bands at 14 k-points) on 16 vCPUs (AMD EPYC), summing to 3.2 min.", "r²SCAN single point with band energies (12 atoms, 4×4×4 k-mesh, bands at 1 k-point): 10 s on 4 vCPUs (AMD EPYC).", "HSE06 single point (12 atoms, 4×4×4 k-mesh): 16 s on 16 vCPUs (AMD EPYC).", "HSE06 single point, 3 runs (cell with vacuum): from 4.6 min (24 atoms, 9 k-points) to 85 min (48 atoms, 6 k-points) on 16 vCPUs (AMD EPYC), summing to 1.9 h.", "Together these used 36 vCPU-hours.", "These runs were for 3 cuts of its faces together."]}}